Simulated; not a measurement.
{"title": "On chlorinated monoclinic HfO₂(-111), with 9.2 Cl per nm², one Hf atom takes 3 I in exchange for the surface's halide", "sort": "ligand exchange", "process": "A model of a step in thermal atomic layer etching. Materials and reagents are varied systematically, so this pair needn't be a known or workable etch.", "surface": "chlorinated monoclinic HfO₂(-111), with 9.2 Cl per nm². The reacting atom is one of the top Hf atoms, chosen for its bonds to Cl. As prepared it has 4 O and 3 Cl as neighbours, of which no Cl is terminal. But the starting surface here is a rebuilt form that a search found, 0.76 eV below the prepared one in r²SCAN+rVV10, in which the Hf atom has already come out onto the surface, 3.2 Å from its site, and has 5 Cl and 1 O as neighbours. Some O and Cl have also changed sites.", "notation": "Each energy is that of its equation's right side less the left, so it's negative where energy is released. What isn't in square brackets is a gas.", "series": [{"series": "On surfaces of HfO₂ that end in a halide, a metal atom takes 3 I in exchange for the surface's halide", "what_changes": "the face or the site", "here": "chlorinated monoclinic HfO₂(-111), with 9.2 Cl per nm²"}, {"series": "On chlorinated monoclinic HfO₂(-111), with 9.2 Cl per nm², one Hf atom takes 3 of an anionic ligand in exchange for the surface's halide", "what_changes": "the ligand", "here": "I"}, {"series": "On chlorinated monoclinic HfO₂(-111), with 9.2 Cl per nm², one Hf atom takes one I after another", "what_changes": "their number", "here": 3}], "method": {"slab": "The slab was cut from the bulk crystal, with 3 trilayers, of which the lowest is held. Some of the top layer's O were each exchanged for two Cl, at places that were sought with the learned potential PET-MAD and ranked in r²SCAN+rVV10. Its back has the same ending, which is held too. For this record DFT relaxed all but the 42 held atoms of the slab's 120 (Hf₃₆O₆₀Cl₂₄), in a periodic cell of 11.87 by 12.09 Å at 114° (1.31 nm²) that is 30 Å high.", "dft": "Plane-wave PAW DFT in our DFT code, with a cutoff of 570 eV (around which the plane waves fade out), the Γ point alone, Gaussian smearing of 0.02 eV and a dipole correction. Each gas is one molecule in a box, at the same cutoff. Structures were converged on r²SCAN+rVV10's own forces, to 0.03 eV/Å unless a doubt says otherwise, by our optimiser, in which a learned potential only chooses the next point. Each energy is then a single point with a search for lower electronic states, magnetic ones included. The values in HSE06-D3(BJ), rev-vdW-DF2, RPBE and ωB97M-V are such single points on r²SCAN+rVV10's structures, and not those methods' own minima or saddles. RPBE has no dispersion term, so can put a state that dispersion binds, as it does a large adsorbed molecule, far too high.", "search": "Each changed surface was searched with the potential PET-MAD-S 1.6, learned from r²SCAN without spin, with D3(BJ) added, in 288 to 528 relaxations from random starts, short hot dynamics, ligands placed anew and hops of anions. Only forms in which every ligand is whole and bonded to the reacting atom, and no other metal atom has moved by over 1.6 Å, were counted. Those counts include a deeper search, from new starts and with more moves of anions, for the starting surface, the surface with 2 I on its Hf atom and 2 Cl fewer, the surface with 3 I on its Hf atom and 3 Cl fewer and the surface without its Hf atom and 4 Cl. The prepared surface stays the start unless DFT puts another form over 0.1 eV lower. The vacancy was also searched without the limit on moves, which gained 0.1 eV at most. More starts were then made from these states' forms and their relatives' (with other ligands, or more or fewer, on this slab or a like one), and most were first relaxed and ranked with a second learned potential. Such a start led DFT to the given form of [the starting surface], [the surface with 2 I on its Hf atom and 2 Cl fewer] and [the surface with 3 I on its Hf atom and 3 Cl fewer]. This record's counts and times leave out that ranking, and the starts that weren't kept. Molecules' shapes and spins were searched with the learned potential OrbMol-v2. DFT relaxed the lowest one or few of each, and its own lowest is given. A lower form may exist."}, "known_errors": ["This sort missed our check against the temperatures at which chlorosilanes and TiCl₄ begin to etch fluoride powders, which tests only an order. Over 17 cases, the energy of an atom's whole removal from one flat face in r²SCAN+rVV10 put 28 of 38 like pairs (74%) in the measured order, where the mark was 75% and chance gives 50%. Those cases rest on seven slabs, and no other ligand or sort of surface was tested.", "A search with twice the effort and another seed led DFT to a form of one of the changed surfaces over 0.1 eV lower in 11 of 46 repeated cases (by up to 1.33 eV). Those repeats were made without any deeper search. On halides, slabs with 1.5 to 2.1 times the atoms changed 12 cases' energies by 0.076 eV on average (2.1% of their mean size), and by at most 0.22. VASP, on the same structures and where it found the same total moments, changed 26 cases' energies by 0.035 eV on average (1.3% of their mean size), and by at most 0.18. A finer k-mesh changed 24 cases' energies by 0.007 eV on average (0.2% of their mean size), and by at most 0.08.", "With two or more ligands on the atom, one search alone can miss a far lower form. ", "Molecules and crystals passed our check of the changes between like cases, against measured or tabulated enthalpies, which include the vibrations that these energies lack. r²SCAN+rVV10's mean errors, with their shares of the enthalpies' mean size, were 0.17 eV (5%) for 19 sublimations of halides, 0.10 eV (9%) for 13 gaseous dimers and adducts, 0.31 eV (33%) for 9 gas reactions that each exchange two to four F for Cl (half of it from InF₃ alone) and 0.33 eV (35%) for 4 reactions that form gaseous acetylacetonates. In the first two groups its values mostly lie above the enthalpies. On r²SCAN+rVV10's structures the four shares were 4, 8, 50 and 52% in HSE06-D3(BJ); 11, 10, 39 and 46% in rev-vdW-DF2; 43, 42, 41 and 53% in RPBE; 4, 5, 35 and 24% in ωB97M-V.", "Energies are electronic ones, extrapolated to no smearing, with no zero-point, thermal or entropy terms and no spin–orbit coupling. They hold for this slab and coverage, and the slab's size wasn't varied for this case.", "These are differences between minima. No barrier was calculated, nor any decomposition of the ligands, and each gas is the one written molecule, though some would condense or form larger ones."], "doubts": ["Its Cl are crowded, as close as about 3 Å, so taking one off also releases strain."], "values": [{"quantity": "energy to take up the last ligand from its acid", "definition": "[the surface with 2 I on its Hf atom and 2 Cl fewer] + HI → [the surface with 3 I on its Hf atom and 3 Cl fewer] + HCl", "eV": {"r²SCAN+rVV10": 0.21, "HSE06-D3(BJ)": 0.07, "rev-vdW-DF2": 0.2, "ωB97M-V": 0.21}}, {"quantity": "energy for the atom to leave with its ligands", "definition": "[the surface with 3 I on its Hf atom and 3 Cl fewer] → [the surface without its Hf atom and 4 Cl] + HfClI₃", "eV": {"r²SCAN+rVV10": 2.12, "HSE06-D3(BJ)": 2.67, "rev-vdW-DF2": 1.72, "ωB97M-V": 2.47}}, {"quantity": "energy for the atom to leave as its plain halide", "definition": "[the starting surface] → [the surface without its Hf atom and 4 Cl] + HfCl₄", "eV": {"r²SCAN+rVV10": 2.27, "HSE06-D3(BJ)": 2.53, "rev-vdW-DF2": 1.85, "RPBE": 0.02, "ωB97M-V": 2.51}, "agreement": "The 4 methods with dispersion agree on the sign, and span 0.68 eV, or 30% of r²SCAN+rVV10's value."}, {"quantity": "energy of the whole removal from this site", "definition": "[the starting surface] + 3 HI → [the surface without its Hf atom and 4 Cl] + HfClI₃ + 3 HCl", "eV": {"r²SCAN+rVV10": 2.69, "HSE06-D3(BJ)": 2.78, "rev-vdW-DF2": 2.3, "ωB97M-V": 2.97}}], "notes": ["Around the vacancy, 1 of the surface's own O has changed site. That state's energy includes this, on which the methods can differ much."], "states": {"about": "All of these are r²SCAN+rVV10's, unless a key names another method. An atom's number is its place in the cell, and a bonded neighbour is any atom within about 1.3 times the sum of the covalent radii. A slab's gap and edges are those of the whole thin slab at its k-points, surface states and underside included, so they aren't the material's own. Where a molecule has no bound empty level, its LUMO is a state of its box. The dipole is the whole cell's, and is positive where its positive end is on top. Numbers differ from state to state. Positions are those of the reacting atom, its ligands and their bonded neighbours, or of the atoms around a vacancy, with the vacuum along +z.", "each": [{"state": "the starting surface", "formula": "Hf₃₆O₆₀Cl₂₄", "other_starts_relaxed_by_dft_lie_higher_by_eV": [0.72, 0.72, 0.75, 0.76], "bonded_neighbours_Å": {"Hf107": "O104 2.06, Cl109 2.29, Cl110 2.34, Cl120 2.50, Cl114 2.52, Cl116 2.86"}, "bonds_that_tie_it_to_the_surface_Å": {"Hf107": [2.06, 2.5, 2.52, 2.86]}, "bader_charges_e": {"Hf107": 2.5}, "gap_eV": {"r²SCAN+rVV10": 3.55, "HSE06-D3(BJ)": 4.51}, "band_edges_from_the_vacuum_eV": {"r²SCAN+rVV10": {"highest_filled": -7.9, "lowest_empty": -4.36}, "HSE06-D3(BJ)": {"highest_filled": -8.5, "lowest_empty": -4.0}}, "dipole_e_Å": -0.1, "positions_Å": "O104 6.71 9.08 15.71; Hf107 6.29 8.54 17.65; Cl109 7.94 8.76 19.23; Cl110 4.61 7.65 19.00; Cl114 7.03 6.25 16.92; Cl116 3.93 8.69 16.04; Cl120 5.54 10.93 17.63"}, {"state": "the surface with 2 I on its Hf atom and 2 Cl fewer", "formula": "Hf₃₆O₆₀I₂Cl₂₂", "other_starts_relaxed_by_dft_lie_higher_by_eV": [0.71, 0.73, 0.73, 1.19, 1.44], "bonded_neighbours_Å": {"Hf107": "O104 2.06, Cl118 2.29, Cl112 2.52, Cl114 2.87, I119 2.73, I120 2.84"}, "bonds_that_tie_it_to_the_surface_Å": {"Hf107": [2.06, 2.52, 2.87]}, "ligands'_bonds_to_metal_atoms_Å": ["I: I119–Hf107 2.73", "I: I120–Hf101 3.12, I120–Hf107 2.84"], "rise_from_its_starting_place_Å": 0.05, "bader_charges_e": {"Hf107": 2.36, "I119": -0.52, "I120": -0.54, "sum over the ligands": -1.06}, "gap_eV": {"r²SCAN+rVV10": 2.76, "HSE06-D3(BJ)": 3.51}, "dipole_e_Å": -0.09}, {"state": "the surface with 3 I on its Hf atom and 3 Cl fewer", "formula": "Hf₃₆O₆₀I₃Cl₂₁", "other_starts_relaxed_by_dft_lie_higher_by_eV": [0.62, 0.67, 0.78, 1.83], "bonded_neighbours_Å": {"Hf107": "O104 2.06, Cl112 2.52, Cl114 2.88, I120 2.67, I118 2.73, I119 2.84"}, "bonds_that_tie_it_to_the_surface_Å": {"Hf107": [2.06, 2.52, 2.88]}, "ligands'_bonds_to_metal_atoms_Å": ["I: I118–Hf107 2.73", "I: I119–Hf101 3.11, I119–Hf107 2.84", "I: I120–Hf107 2.67"], "rise_from_its_starting_place_Å": 0.07, "bader_charges_e": {"Hf107": 2.26, "I118": -0.51, "I119": -0.54, "I120": -0.44, "sum over the ligands": -1.5}, "gap_eV": {"r²SCAN+rVV10": 2.54, "HSE06-D3(BJ)": 3.29}, "band_edges_from_the_vacuum_eV": {"r²SCAN+rVV10": {"highest_filled": -6.81, "lowest_empty": -4.27}, "HSE06-D3(BJ)": {"highest_filled": -7.2, "lowest_empty": -3.91}}, "dipole_e_Å": -0.04, "positions_Å": "Hf101 5.31 10.68 14.96; O104 6.73 9.11 15.81; Hf107 6.28 8.45 17.72; Cl112 7.01 6.19 16.89; Cl114 3.96 8.67 16.02; I118 4.32 7.33 19.27; I119 5.36 11.13 18.04; I120 8.17 8.57 19.59"}, {"state": "HI", "formula": "HI", "bonded_neighbours_Å": {"H1": "I2 1.61"}, "bader_charges_e": {"H1": -0.06, "I2": 0.06}}, {"state": "HCl", "formula": "HCl", "bonded_neighbours_Å": {"H1": "Cl2 1.28"}, "bader_charges_e": {"H1": 0.29, "Cl2": -0.29}}, {"state": "the surface without its Hf atom and 4 Cl", "formula": "Hf₃₅O₆₀Cl₂₀", "other_starts_relaxed_by_dft_lie_higher_by_eV": [0.0, 0.34, 0.34, 0.5], "bonded_neighbours_Å": {"Cl115": "Hf94 2.48, Hf101 2.60", "O104": "Hf88 1.93, Hf101 1.98", "Hf101": "O104 1.98, O98 1.98, O77 2.00, O93 2.15, O87 2.29, Cl115 2.60", "Hf94": "O99 2.06, O85 2.11, O82 2.12, O93 2.16, O73 2.22, Cl115 2.48, Cl111 2.68", "Cl108": "Hf59 2.53, Hf89 2.55", "Cl109": "Hf95 2.54, Hf100 2.62", "Hf89": "O105 2.04, O80 2.05, O85 2.20, O83 2.25, O71 2.34, Cl114 2.38, Cl108 2.55", "Hf88": "O104 1.93, O84 2.08, O92 2.14, O79 2.20, O72 2.24, O87 2.26, Cl113 2.69"}, "gap_eV": {"r²SCAN+rVV10": 3.48, "HSE06-D3(BJ)": 4.45}, "dipole_e_Å": 0.34, "positions_Å": "Hf88 2.24 9.04 14.48; Hf89 7.80 5.41 14.71; Hf94 8.46 9.37 14.71; Hf101 5.12 10.62 14.81; O104 3.85 9.27 15.52; Cl108 5.81 6.82 13.96; Cl109 3.71 5.14 16.27; Cl115 6.57 9.03 16.29"}, {"state": "HfClI₃", "formula": "HfI₃Cl", "bonded_neighbours_Å": {"Hf1": "Cl2 2.29, I4 2.66, I3 2.66, I5 2.66"}, "bader_charges_e": {"Hf1": 2.1, "Cl2": -0.59, "I3": -0.5, "I4": -0.5, "I5": -0.5}, "homo_lumo_gap_eV": {"r²SCAN+rVV10": 4.03, "HSE06-D3(BJ)": 4.68}, "positions_Å": "Hf1 8.53 8.30 8.20; Cl2 8.46 9.82 9.91; I3 9.95 6.18 8.97; I4 9.69 9.43 6.08; I5 6.05 7.55 7.58"}, {"state": "HfCl₄", "formula": "HfCl₄", "bonded_neighbours_Å": {"Hf1": "Cl5 2.30, Cl4 2.30, Cl2 2.30, Cl3 2.30"}, "bader_charges_e": {"Hf1": 2.39, "Cl5": -0.6}}]}, "run_times": ["r²SCAN+rVV10 relaxation in our DFT code, with the learned potential PET-MAD choosing the steps, 28 runs (115 to 120 atoms): 49 to 219 s each on 16 vCPUs (AMD EPYC, AMD EPYC 9755, Intel Xeon).", "r²SCAN+rVV10 single point in our DFT code, with a search for lower electronic states, 28 runs (115 to 120 atoms): 109 to 484 s each on 16 vCPUs (AMD EPYC, AMD EPYC 9755, Intel Xeon).", "search for low forms with the learned potential PET-MAD and D3(BJ), 8 runs (115 to 120 atoms): 845 to 2,936 s each on 16 vCPUs (AMD EPYC, Intel Xeon).", "search for low forms with the learned potential PET-MAD and D3(BJ), 3 runs (115 to 120 atoms): 1,703 to 2,134 s each on 32 vCPUs (AMD EPYC, Intel Xeon).", "rev-vdW-DF2 single point in our DFT code, with a search for lower electronic states, 5 runs (115 to 120 atoms): 59 to 175 s each on 16 vCPUs (AMD EPYC, AMD EPYC 9755).", "RPBE single point in our DFT code, with a search for lower electronic states, 5 runs (115 to 120 atoms): 42 to 152 s each on 16 vCPUs (AMD EPYC, AMD EPYC 9755).", "HSE06-D3(BJ) single point in our DFT code, with a search for lower electronic states, 3 runs (120 atoms): 22 to 23 s each on one H100.", "ωB97M-V single point in our DFT code, with a search for lower electronic states, 3 runs (120 atoms): 58 to 77 s each on one H100.", "search for a molecule's low forms with the learned potential OrbMol-v2, 4 runs (2 to 5 atoms): 9 to 10 s each on 8 vCPUs (AMD EPYC, Intel Xeon).", "r²SCAN+rVV10 relaxation of a molecule in our DFT code, with the learned potential OrbMol-v2 choosing the steps, 4 runs (2 to 5 atoms): 12 to 23 s each on 16 vCPUs (AMD EPYC, Intel Xeon).", "r²SCAN+rVV10 single point of a molecule in our DFT code, with a search for lower electronic states, 4 runs (2 to 5 atoms): 37 to 128 s each on 8 vCPUs (AMD EPYC, Intel Xeon).", "rev-vdW-DF2 single point of a molecule in our DFT code, with a search for lower electronic states, 4 runs (2 to 5 atoms): 21 to 72 s each on 8 vCPUs (AMD EPYC, Intel Xeon).", "RPBE single point of a molecule in our DFT code, with a search for lower electronic states, 4 runs (2 to 5 atoms): 9 to 45 s each on 8 vCPUs (AMD EPYC, Intel Xeon).", "HSE06-D3(BJ) single point of a molecule in our DFT code, with a search for lower electronic states, 2 runs (2 atoms): 17 to 23 s each on 8 vCPUs (AMD EPYC).", "ωB97M-V single point of a molecule in our DFT code, with a search for lower electronic states, 2 runs (2 atoms): 60 to 90 s each on 8 vCPUs (AMD EPYC).", "HSE06-D3(BJ) single point in our DFT code, with a search for lower electronic states (115 atoms): 23 s on one H200.", "ωB97M-V single point in our DFT code, with a search for lower electronic states (115 atoms): 60 s on one H200.", "HSE06-D3(BJ) single point of a molecule in our DFT code, with a search for lower electronic states (5 atoms): 47 s on 16 vCPUs (Intel Xeon).", "ωB97M-V single point of a molecule in our DFT code, with a search for lower electronic states (5 atoms): 100 s on 16 vCPUs (Intel Xeon).", "HSE06-D3(BJ) single point of a molecule in our DFT code, with a search for lower electronic states (5 atoms): 12 s on one H100.", "ωB97M-V single point of a molecule in our DFT code, with a search for lower electronic states (5 atoms): 16 s on one H200.", "HSE06-D3(BJ) single point in our DFT code, with a search for lower electronic states (115 atoms): 547 s on 16 vCPUs (AMD EPYC).", "ωB97M-V single point in our DFT code, with a search for lower electronic states (115 atoms): 2,744 s on 16 vCPUs (AMD EPYC)."]}